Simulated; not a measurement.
{"formula": "Ra2YbWO6", "space_group": "Fm-3m", "property": "magnetic ground state among collinear orders", "method": {"name": "r²SCAN+U (U = 3 eV on W)", "program": "dft", "known_error": "On oxides and halides with a U in our tests, it told rightly whether a magnet has a net moment or is an antiferromagnet in 158 of 184, missed measured ordered moments by 0.3 μB on average, and gave an order to 10 of 11 that really have none."}, "notes": ["The moments are spins alone, and a site's is that within a sphere whose radius is about 0.4 of its atom's shortest bond.", "The polarisation is averaged over about 0.1 eV, and is negative since it favours the spin of the negative moments.", "Nearly all the compounds of Ra from which the hull is built are copies of like elements' compounds, so a missing competing phase is likelier than usual.", "r²SCAN binds trivalent Yb too weakly, by about 0.6 eV for each Yb atom beyond its usual error, and divalent YbCl₂ by 0.4, in our tests against measurement. It also puts Yb's filled 4f levels too high, which narrows the gap of a compound of divalent Yb or closes it."], "caution": "Some of these results are doubtful; see the notes after them.", "structure": {"cell": {"a": 8.48}, "sites": [["Ra", "8c", 0.25, 0.25, 0.25], ["Yb", "4a", 0, 0, 0], ["W", "4b", 0.5, 0.5, 0.5], ["O", "24e", 0.2688, 0, 0]], "relaxed_in": "r²SCAN+U (U = 3 eV on W)", "starting_structure": "a guess, made by putting other elements into another crystal's structure, with its cell estimated from like compounds, by learned potentials and a fit to DFT's volumes"}, "values": {"magnetic_order": "ferrimagnetic", "kind_of_order_is_decided_in_this_method": true, "net_moment_μB_per_formula_unit": 0.0, "site_moments_μB": {"Yb": 0.49, "W": -0.25}, "spin_polarisation_at_fermi_level_percent": -100, "whole_band_gap_of_the_insulating_spin_eV": 1.59}, "ground_state": {"method": "r²SCAN+U", "program": "dft", "energy_above_hull_meV_per_atom": 6}, "notes_on_the_results": {"notes": ["The crystal lies 6 meV per atom above another structure of this formula, one built by analogy with a form of Ba₂TbWO₆, in space group I4/mmm.", "Spins are opposed in all of the W–Yb pairs at 4.24 Å and in none of the W–W pairs at 6.00 Å.", "This is the lowest state found from 14 collinear starts. With the two compared states relaxed and with the full k-points, this state lies 7.8 meV per Yb or W atom below the state whose large W spins are parallel.", "The starting structure's symmetry leaves electrons in a partly filled degenerate level, so strains that split it were tried too, and led to this state. Parallel spins weren't found with the same distortion, so the small difference between the two may hold more than a coupling of the spins.", "This order would keep the crystal's symmetry, but gains by a distortion that changes it, to which another order led.", "A distortion to a lower symmetry strains the crystal by up to 0.4%, which is averaged out in the structure that is given.", "The electrons with a U may settle in several states, and this is the lowest that a search found in this cell.", "It is a half-metal, with its gap in the spin of the positive moments.", "Its bands and formation energy have no values with spin–orbit coupling, since the further runs for that didn't find the crystal's magnetic state again.", "The sizes of their spin moments in μB with the coupling, and in brackets without it, are: Yb 0.43 (0.49), W 0.27 (0.26), net 0.09 (0.00) per formula unit.", "The crystal comes out as a metal with its U, which suits insulators: a U favours moments, and an order of charges or orbitals that would open a gap can be missed."]}}